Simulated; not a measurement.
{"formula": "C10H8Cl2MnN2", "space_group": "Pban", "property": "electric field gradients and quadrupole couplings", "method": {"name": "r²SCAN+rVV10", "program": "dft", "known_error": "In our tests on 74 crystals, none a known magnet or with a U, 83 quadrupole couplings lay typically 10% from the measured ones, but small ones can be far off, and in four salts with nearly degenerate d orbitals Fe's Mössbauer splittings were mostly 1.6 to 3 times too large."}, "notes": ["The gradients are for atoms at rest. Vzz is the tensor's principal value of largest size. A coupling is the size of eQVzz/h, for the isotope's tabulated quadrupole moment Q (Stone, IAEA, INDC(NDS)-0833, 2021). A site's number counts its element's sites in the structure's order.", "The gradients are those of the magnetic state, whose order, uneven filling of the orbitals or slight distortion can give a site a gradient or an asymmetry that the structure's symmetry forbids. Where it makes a site's atoms differ, the largest is given. An NQR line leaves out the hyperfine field of that order, which would split it.", "Our tests had no ²H, and no ¹⁴N in a molecule. Where water or a CH₃, NH₃ or NH₄ group turns, a measured coupling is an average, and can be far smaller.", "The remaining notes are on the crystal's structure and ground state.", "Without a U, the gap in r²SCAN+rVV10 of a compound with moments on an open d shell can be several times too narrow.", "r²SCAN+rVV10 can choose the wrong magnetic order, or give one to a crystal that really has none."], "structure": {"origin_choice": 2, "cell": {"a": 11.564, "b": 11.894, "c": 3.632}, "sites": [["N", "4g", 0.0557, 0.25, 0], ["H", "8m", 0.0468, 0.0844, 0.1616], ["H", "8m", 0.1671, 0.576, 0.1669], ["Mn", "2a", 0.25, 0.25, 0], ["C", "4g", 0.6864, 0.25, 0], ["C", "8m", 0.0043, 0.6573, 0.0869], ["C", "8m", 0.1238, 0.6533, 0.0887], ["Cl", "4j", 0.25, 0.1013, 0.5]], "relaxed_in": "r²SCAN+rVV10", "starting_structure": "a measured one from the Crystallography Open Database"}, "values": {"sites": {"N": {"Vzz_1e21_V_per_m2": -7.36, "asymmetry": 0.23, "isotope": "14N", "quadrupole_coupling_size_MHz": 3.64, "highest_NQR_line_MHz": 2.94}, "H1": {"Vzz_1e21_V_per_m2": 2.78, "asymmetry": 0.08, "isotope": "2H", "quadrupole_coupling_size_MHz": 0.192, "highest_NQR_line_MHz": 0.148}, "H2": {"Vzz_1e21_V_per_m2": 2.74, "asymmetry": 0.07, "isotope": "2H", "quadrupole_coupling_size_MHz": 0.19, "highest_NQR_line_MHz": 0.146}, "Mn": {"Vzz_1e21_V_per_m2": -4.02, "asymmetry": 0.11, "isotope": "55Mn", "quadrupole_coupling_size_MHz": 32.1, "highest_NQR_line_MHz": 9.6}, "C1": {"Vzz_1e21_V_per_m2": 3.41, "asymmetry": 0.33}, "C2": {"Vzz_1e21_V_per_m2": 3.12, "asymmetry": 0.78}, "C3": {"Vzz_1e21_V_per_m2": 3.02, "asymmetry": 0.11}, "Cl": {"Vzz_1e21_V_per_m2": -5.42, "asymmetry": 0.11, "Vzz_axis": "along a", "isotope": "35Cl", "quadrupole_coupling_size_MHz": 10.7, "highest_NQR_line_MHz": 5.37}}}, "ground_state": {"method": "r²SCAN+rVV10", "program": "dft", "energy_above_hull_meV_per_atom": 186, "magnetic_order": "antiferromagnetic"}, "notes_on_the_results": {"notes": ["Among the atoms of Cl, Vzz lies along 2 different directions.", "By Löwdin's projections, Cl's p orbital along the axis of Vzz holds 1.94 electrons, and the two across it 1.87 each on average. These counts move charge from anions to cations, so they compare only between sites with like neighbours, and to about 0.03 electron. In our tests an imbalance of under 0.2 electron followed the gradient poorly."]}, "run_times": {"this_property": ["r²SCAN+rVV10 single point with electric field gradients (92 atoms, 54 k-points, spin-polarised): 65 s on 16 vCPUs (AMD EPYC).", "r²SCAN+rVV10 single point (92 atoms, 54 k-points, spin-polarised): 82 s on 16 vCPUs (AMD EPYC).", "Together these used 39 vCPU-minutes."]}}